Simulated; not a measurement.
{"formula": "BaCaZr2O6", "space_group": "Cmmm", "property": "refractive index and optical absorption", "method": {"name": "r²SCAN by independent particles, moved to HSE06's gap, without excitons, local fields, phonons or spin–orbit coupling", "program": "dft", "known_error": "In our tests on 54 crystals with direct gaps over 1.2 eV, it missed the refractive index measured below the gap by 3% on average, while Abbe numbers were about a quarter too high, and absorption near the edge was often only half the measured."}, "notes": ["The remaining notes are on the crystal's structure and ground state.", "The gap in r²SCAN is typically 20 to 30% too narrow, by our tests."], "caution": "The crystal's structure or ground state is in some doubt; see the notes after the results.", "structure": {"cell": {"a": 8.157, "b": 8.289, "c": 4.185}, "sites": [["Ba", "2a", 0, 0, 0], ["Ca", "2b", 0.5, 0, 0], ["Zr", "4f", 0.25, 0.25, 0.5], ["O", "4e", 0.25, 0.25, 0], ["O", "4h", 0.3061, 0, 0.5], ["O", "4j", 0, 0.2041, 0.5]], "relaxed_in": "r²SCAN", "starting_structure": "a calculated one from the Materials Project"}, "values": {"refractive_index_at_long_wavelengths": 2.01, "electronic_permittivity": 4.06, "refractive_index_at_589_nm": 2.05, "refractive_index_at_589_nm_by_polarisation": {"along a": 2.06, "along b": 2.04, "along c": 2.06}, "birefringence_at_long_wavelengths": 0.021, "birefringence_at_589_nm": 0.022, "abbe_number": 36, "onset_of_direct_absorption_at_1_per_μm_eV": 5.12, "onset_above_band_gap_eV": 0.46, "onset_of_direct_absorption_at_10_per_μm_eV": 5.61, "direct_absorption_at_589_nm_per_μm": 0, "efficiency_of_an_ideal_solar_cell_0.5_μm_thick_by_direct_absorption_percent": 0.0}, "ground_state": {"method": "r²SCAN", "program": "dft", "energy_above_hull_meV_per_atom": 80, "magnetic_order": "none"}, "notes_on_the_results": {"notes": ["Every transition is moved up by 1.00 eV, which makes the least direct gap 4.89 eV, as in HSE06. The band gap in HSE06 is 4.66 eV, and without phonons nothing is absorbed between the two.", "The transition across r²SCAN's least direct gap, at Γ, is forbidden or nearly so: its Kane energy 2|p|²/m is under 0.01 eV. The first transition at that point whose mean Kane energy is 1 eV or more lies 0.58 eV higher.", "Some polarisation reaches 1 per μm at 5.06 eV, and at 5.35 eV all of them do, a spread of 0.29 eV. By axis, it is first reached at 5.06 eV along a, 5.35 eV along b and 5.11 eV along c.", "Up to 12 eV, the mean ε₂, smoothed by 0.1 eV, has peaks of 7.0 at 7.7 eV and 5.8 at 10.4 eV.", "The onsets share the error of HSE06's gap. In our tests on crystals other than halides to which it gave 4 to 6 eV, HSE06 missed 14 measured band gaps by 0.4 eV on average, nearly always too narrow, and 28 edges of absorption by as much, either way.", "The remaining notes are on the crystal's structure and ground state.", "Another structure of this formula, one from the Materials Project in space group Imm2, lies 35 meV per atom below the crystal."]}, "run_times": {"this_property": ["HSE06 single point with band energies (10 atoms, 54 k-points, bands at 5 k-points): 14 s on 16 vCPUs (Intel Xeon).", "r²SCAN single point with independent-particle optics (10 atoms, 128 k-points, 91 bands, k·p interpolation between the k-points): 83 s on 4 vCPUs (Intel Xeon).", "r²SCAN single point with independent-particle optics (10 atoms, 128 k-points, 1 k-point for the optics, 38 empty bands): 26 s on 4 vCPUs (Intel Xeon).", "Together these used 11 vCPU-minutes."]}}